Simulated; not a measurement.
{"formula": "AgCd2GaS4", "space_group": "Pmn2_1", "property": "an insulator's quasiparticle gap, as photoemission measures it", "method": {"name": "G₀W₀, starting from the crystal as relaxed in r²SCAN", "program": "dft", "settings": {"start": "HSE06"}, "as_run": ["G₀W₀ from HSE06, by the DFT code, on the structure that r²SCAN relaxed in the DFT code, with the screening's full dependence on frequency and without spin–orbit coupling or phonons."], "by_quantity": ["band gap, least direct gap: G₀W₀ from HSE06"], "in_general": "One step of many-body perturbation theory corrects a starting functional's band edges for screened exchange and correlation. Excitons, phonons and spin–orbit coupling, which usually lower absorption edges, are left out. Started from r²SCAN it averaged 0.1 eV above 24 simple solids' measured gaps, and started from HSE06 0.3, scattering by 0.2. Those tests extrapolated the basis, where this calculation takes the DFT code's correction for it, and their errors needn't hold where compact d or f levels form a band edge. The DFT code calculates the quasiparticle levels. Our own scripts extrapolate them in k-points, apply the DFT code's correction for the incomplete basis, interpolate the corrections onto the crystal's denser bands, and for heavy atoms may estimate spin–orbit coupling from its effect in r²SCAN."}, "notes": ["G₀W₀ from HSE06, by the DFT code, on the structure that r²SCAN relaxed in the DFT code, with the screening's full dependence on frequency and without spin–orbit coupling or phonons."], "caution": "Some of these results are doubtful; see the notes after them.", "structure": {"cell": {"a": 8.178, "b": 6.926, "c": 6.631}, "sites": [["Ag", "2a", 0, 0.1596, 0], ["Cd", "4b", 0.2472, 0.3239, 0.496], ["Ga", "2a", 0, 0.8228, 0.4998], ["S", "2a", 0, 0.1338, 0.6146], ["S", "2a", 0, 0.8201, 0.1557], ["S", "4b", 0.2324, 0.6749, 0.6125]], "relaxed_in": "r²SCAN", "starting_structure": "a measured one from the Crystallography Open Database"}, "values": {"band_gap_by_G₀W₀_from_HSE06_in_eV": 2.83, "least_direct_gap_by_G₀W₀_from_HSE06_in_eV": 2.83, "excess_of_the_least_direct_gap_over_the_band_gap_by_G₀W₀_from_HSE06_in_eV": 0}, "notes_on_the_results": {"notes": ["Band gap by G₀W₀: 2.83 eV, direct, at Γ.", "In HSE06, G₀W₀'s two edge states lie 2.23 eV apart. With bare exact exchange in place of HSE06's exchange and correlation they would lie 8.4 eV apart, so screening takes back 5.6 eV. The quasiparticles' weights Z are 0.79 at the top and 0.82 at the bottom.", "Convergence: 16 k-points, with the screening and the empty bands cut off at 100 eV, give an unconverged 2.51 eV between the final edge states. Extrapolating the mesh, from 8 and 16 points, changes that by +0.03 eV. The DFT code's own correction for the incomplete basis, taken from two further runs on that finer mesh, one without it and one with it and with the program's own choice of bands and screening cutoff, changes those states' separation by +0.30 eV. The numerical error is about ±0.25 eV, mostly from the basis. That error's share from the basis isn't measured for this crystal, but is taken as 40% of the correction, and at least 0.25 eV.", "The compact d levels of Ag converge very slowly with the basis in GW, so where they form a band edge, the gap rests on the DFT code's correction for that basis, and may be off by a few tenths of an eV. Spin–orbit coupling changes r²SCAN's gap by under 0.02 eV."], "on_the_method": {"caveats": ["The compact d levels of Ag converge very slowly with the basis in GW, so where they form a band edge, the gap rests on the DFT code's correction for that basis, and may be off by a few tenths of an eV.", "The numerical error is about ±0.25 eV, mostly from the basis. That error's share from the basis isn't measured for this crystal, but is taken as 40% of the correction, and at least 0.25 eV."], "uncertainty_of_the_calculation": {"band gap": "0.25 eV"}}}, "run_times": {"this_calculation": ["G₀W₀@HSE06 quasiparticle energies with their ground state (16 atoms, 8 k-points, 949 bands, 100 eV screening cutoff): 3.4 min on 4 vCPUs (Intel Xeon).", "G₀W₀@HSE06 quasiparticle energies with their ground state (16 atoms, 16 k-points, 949 bands, 100 eV screening cutoff): 2.2 min on 16 vCPUs (Intel Xeon).", "G₀W₀@HSE06 quasiparticle energies without the basis correction, with their ground state (16 atoms, 16 k-points, 949 bands, 100 eV screening cutoff): 1.8 min on 16 vCPUs (Intel Xeon).", "G₀W₀@HSE06 quasiparticle energies with the basis correction, with their ground state (16 atoms, 16 k-points, 569 bands, 101 eV screening cutoff): 2.1 min on 16 vCPUs (Intel Xeon).", "r²SCAN single point with band energies (16 atoms, 36 k-points, bands at 2 k-points): 20 s on 4 vCPUs (Intel Xeon).", "r²SCAN+SOC single point with band energies (16 atoms, 36 k-points, with a search for the band edges over many further k-points): 41 s on 16 vCPUs (Intel Xeon).", "Together these used 2.1 vCPU-hours."]}}